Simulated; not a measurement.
{"formula": "Li2AcNpF8", "space_group": "I-4", "property": "band gap", "method": {"name": "HSE06, without phonons or spin–orbit coupling", "program": "dft", "known_error": "We have no test on such magnets, and in our tests on four magnetic dioxides of actinides HSE06 missed the measured gap by 0.3 eV on average."}, "notes": ["Whether the gap is direct is judged in the zone of the magnetic cell, which is twice as large as the crystal's primitive cell and folds its bands.", "Spin–orbit coupling, which is left out, splits a partly filled f shell, and may change this gap markedly.", "The remaining notes are on the crystal's structure and ground state.", "A partly filled 5f shell has several states in r²SCAN, and a calculation can end in one that is up to 0.1 eV per atom above the lowest, with another gap and another ranking of the magnetic orders.", "The ground state's moments on neptunium are the spins alone, without the orbital moments that spin–orbit coupling brings. The real moments on neptunium, and their order, may be quite different, or they may vanish.", "r²SCAN puts the filled 5f levels of neptunium too high and the empty ones too low, so the real gap may be much wider than r²SCAN's, as it was by 1.5 to 2 eV in our tests of three dioxides.", "r²SCAN can choose the wrong magnetic order, or give one to a crystal that really has none."], "caution": "The crystal's structure or ground state is in some doubt; see the notes after the results.", "structure": {"cell": {"a": 5.338, "c": 11.842}, "sites": [["Li", "2a", 0, 0, 0], ["Li", "2c", 0, 0.5, 0.25], ["Ac", "2b", 0, 0, 0.5], ["Np", "2d", 0, 0.5, 0.75], ["F", "8g", 0.139, 0.2702, 0.9176], ["F", "8g", 0.1549, 0.7716, 0.326]], "relaxed_in": "r²SCAN", "starting_structure": "a calculated one from the Alexandria database"}, "values": {"band_gap_eV": 4.08, "gap_type": "direct", "least_direct_gap_eV": 4.08, "band_gap_with_spin_orbit_eV": null}, "ground_state": {"method": "r²SCAN", "program": "dft", "energy_above_hull_meV_per_atom": 66, "band_gap_eV": 2.1, "band_gap_with_spin_orbit_eV": 1.93, "magnetic_order": "antiferromagnetic"}, "notes_on_the_results": {"notes": ["HSE06 with spin–orbit coupling isn't set up here for magnets. The change that the coupling makes in r²SCAN would leave a gap of 3.91 eV, but what it does to this partly filled shell there needn't hold in HSE06.", "The remaining notes are on the crystal's structure and ground state.", "In its magnetic order, a distortion strains the crystal by up to 0.5% and shifts atoms by up to 0.01 Å, which is averaged out in the structure that is given."]}, "run_times": {"this_property": ["HSE06 single point with band energies, 2 runs (24 atoms, 18 k-points, bands at 6 k-points, spin-polarised): 8.1 to 11 min each on 32 vCPUs (Intel Xeon).", "PBEsol+U single point, 2 runs (24 atoms, 8 k-points, spin-polarised): 29 s to 4.4 min each on 4 vCPUs (Intel Xeon).", "PBEsol+U search for the lowest filling of the orbitals (24 atoms, 8 k-points, spin-polarised, light settings): 4.4 min on 4 vCPUs (Intel Xeon).", "Together these used 11 vCPU-hours."]}}